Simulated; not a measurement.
{"series": "Core levels after adsorption of SiMe3Cl on the bare (100) faces of cubic nitrides and carbides", "what_changes": "the compound", "about": "These values are gathered from the members' own records, and the series may have further members that aren't given here. A pair of members is compared in the methods that have both. The methods disagree on it if two put it in opposite orders, each by more than any stated margin, and it's otherwise too close to tell if one is within that margin. Signs are counted likewise. A percentage is null where the mean size is within the margin. Agreement between methods doesn't show that they're right.", "quantities": [{"quantity": "Si 2p3/2 binding energy from the Fermi level, in eV", "methods_and_checks": ["Plane-wave PAW DFT in VASP 6.6.1, as the difference of total energies with and without a core hole, corrected on a surface for the hole's periodic images. Each functional takes the same structure, which r²SCAN+rVV10 in our DFT code relaxed, mostly from a learned potential's proposal. Each element's binding energies are tied to one measured line, so the functionals' agreement on their size shows little, and it's their changes between members that test them. The runs have a frozen core, and on our test molecules r²SCAN's 2p shifts of Al, Si, P and S were on average 6 to 7% larger than all-electron PySCF's, by up to 0.6 eV, and some metals' were off by as large a share or more. A small shift whose initial- and final-state parts nearly cancel can be off by a larger one. A member with unlike atoms of an element gives the sort that its note names. Unless the quantity names an element, that atom can be of another element from one member to the next, as the one that binds comes first. Outside metals each face has its own zero, its vacuum level, so a change of binding energy between faces includes that of their potentials, and spectra wouldn't show it as it stands. Members can differ in their site and coverage, and their own records have the known errors."], "members": [{"member": "bare TiN(100)", "note": "2p3/2 of Si in SiMe3Cl, bonded to 3 C and Cl; its own record has a doubt; its sort is unchecked against measurements. With a hole in every cell the work function is under 2 eV, so the species probably draws too many electrons.", "r²SCAN": 102.7, "RPBE": 102.49, "PBEsol": 102.46}, {"member": "bare cubic TaN(100), distorted", "note": "2p3/2 of Si in SiMe3Cl, bonded to 3 C and Cl; its own record has a doubt; its sort is unchecked against measurements. Here the slab is probably too thin or too distorted, so Ta's lines may be off by 0.8 eV, which can be most of a shift, and others are less sure. With a hole in every cell the work function is under 2 eV, so the species probably draws too many electrons.", "r²SCAN": 102.52, "RPBE": 102.3, "PBEsol": 102.26}], "agreement": {"margin": 0.1, "all methods": {"on_each_member's_sign": {"agree": 2, "disagree": 0}, "on_each_pair's_order": {"agree": 1, "disagree": 0}}, "RPBE against r²SCAN": {"on_each_member's_sign": {"agree": 2, "disagree": 0}, "on_each_pair's_order": {"agree": 1, "disagree": 0}, "mean_difference": -0.215, "mean_absolute_difference_as_percent_of_the_mean_size": 0.2, "mean_absolute_difference_in_changes_between_members_as_percent_of_their_mean_size": 5.6}, "PBEsol against r²SCAN": {"on_each_member's_sign": {"agree": 2, "disagree": 0}, "on_each_pair's_order": {"agree": 1, "disagree": 0}, "mean_difference": -0.25, "mean_absolute_difference_as_percent_of_the_mean_size": 0.2, "mean_absolute_difference_in_changes_between_members_as_percent_of_their_mean_size": 11.1}}}, {"quantity": "shift from free SiMe3Cl's Si bonded to 3 C and Cl, in eV", "methods_and_checks": ["Plane-wave PAW DFT in VASP 6.6.1, as the difference of total energies with and without a core hole, corrected on a surface for the hole's periodic images. Each functional takes the same structure, which r²SCAN+rVV10 in our DFT code relaxed, mostly from a learned potential's proposal. Each element's binding energies are tied to one measured line, so the functionals' agreement on their size shows little, and it's their changes between members that test them. The runs have a frozen core, and on our test molecules r²SCAN's 2p shifts of Al, Si, P and S were on average 6 to 7% larger than all-electron PySCF's, by up to 0.6 eV, and some metals' were off by as large a share or more. A small shift whose initial- and final-state parts nearly cancel can be off by a larger one. A member with unlike atoms of an element gives the sort that its note names. Unless the quantity names an element, that atom can be of another element from one member to the next, as the one that binds comes first. Outside metals each face has its own zero, its vacuum level, so a change of binding energy between faces includes that of their potentials, and spectra wouldn't show it as it stands. Members can differ in their site and coverage, and their own records have the known errors."], "members": [{"member": "bare TiN(100)", "note": "2p3/2 of Si in SiMe3Cl, bonded to 3 C and Cl; counted from free SiMe3Cl's Si bonded to 3 C and Cl; its own record has a doubt; its sort is unchecked against measurements. With a hole in every cell the work function is under 2 eV, so the species probably draws too many electrons.", "r²SCAN": -1.51, "RPBE": -1.69, "PBEsol": -1.53}, {"member": "bare cubic TaN(100), distorted", "note": "2p3/2 of Si in SiMe3Cl, bonded to 3 C and Cl; counted from free SiMe3Cl's Si bonded to 3 C and Cl; its own record has a doubt; its sort is unchecked against measurements. Here the slab is probably too thin or too distorted, so Ta's lines may be off by 0.8 eV, which can be most of a shift, and others are less sure. With a hole in every cell the work function is under 2 eV, so the species probably draws too many electrons.", "r²SCAN": -1.12, "RPBE": -1.32, "PBEsol": -1.15}], "agreement": {"margin": 0.1, "all methods": {"on_each_member's_sign": {"agree": 2, "disagree": 0}, "on_each_pair's_order": {"agree": 1, "disagree": 0}}, "RPBE against r²SCAN": {"on_each_member's_sign": {"agree": 2, "disagree": 0}, "on_each_pair's_order": {"agree": 1, "disagree": 0}, "mean_difference": -0.19, "mean_absolute_difference_as_percent_of_the_mean_size": 14.4, "mean_absolute_difference_in_changes_between_members_as_percent_of_their_mean_size": 5.1}, "PBEsol against r²SCAN": {"on_each_member's_sign": {"agree": 2, "disagree": 0}, "on_each_pair's_order": {"agree": 1, "disagree": 0}, "mean_difference": -0.025, "mean_absolute_difference_as_percent_of_the_mean_size": 1.9, "mean_absolute_difference_in_changes_between_members_as_percent_of_their_mean_size": 2.6}}}, {"quantity": "Cl 2p3/2 binding energy from the Fermi level, in eV", "methods_and_checks": ["Plane-wave PAW DFT in VASP 6.6.1, as the difference of total energies with and without a core hole, corrected on a surface for the hole's periodic images. Each functional takes the same structure, which r²SCAN+rVV10 in our DFT code relaxed, mostly from a learned potential's proposal. Each element's binding energies are tied to one measured line, so the functionals' agreement on their size shows little, and it's their changes between members that test them. The runs have a frozen core, and on our test molecules r²SCAN's 2p shifts of Al, Si, P and S were on average 6 to 7% larger than all-electron PySCF's, by up to 0.6 eV, and some metals' were off by as large a share or more. A small shift whose initial- and final-state parts nearly cancel can be off by a larger one. A member with unlike atoms of an element gives the sort that its note names. Unless the quantity names an element, that atom can be of another element from one member to the next, as the one that binds comes first. Outside metals each face has its own zero, its vacuum level, so a change of binding energy between faces includes that of their potentials, and spectra wouldn't show it as it stands. Members can differ in their site and coverage, and their own records have the known errors."], "members": [{"member": "bare TiN(100)", "note": "2p3/2 of Cl in SiMe3Cl, bonded to Si, and to Ti of the surface; its own record has a doubt; its sort is unchecked against measurements. With a hole in every cell the work function is under 2 eV, so the species probably draws too many electrons.", "r²SCAN": 201.45, "RPBE": 201.26, "PBEsol": 201.19}, {"member": "bare cubic TaN(100), distorted", "note": "2p3/2 of Cl in SiMe3Cl, bonded to Si, and to Ta of the surface; its own record has a doubt; its sort is unchecked against measurements. Here the slab is probably too thin or too distorted, so Ta's lines may be off by 0.8 eV, which can be most of a shift, and others are less sure. With a hole in every cell the work function is under 2 eV, so the species probably draws too many electrons.", "r²SCAN": 201.36, "RPBE": 201.2, "PBEsol": 201.1}], "agreement": {"margin": 0.1, "all methods": {"on_each_member's_sign": {"agree": 2, "disagree": 0}, "on_each_pair's_order": {"agree": 0, "disagree": 0, "too_close_to_tell": 1}}, "RPBE against r²SCAN": {"on_each_member's_sign": {"agree": 2, "disagree": 0}, "on_each_pair's_order": {"agree": 0, "disagree": 0, "too_close_to_tell": 1}, "mean_difference": -0.175, "mean_absolute_difference_as_percent_of_the_mean_size": 0.1, "mean_absolute_difference_in_changes_between_members_as_percent_of_their_mean_size": null}, "PBEsol against r²SCAN": {"on_each_member's_sign": {"agree": 2, "disagree": 0}, "on_each_pair's_order": {"agree": 0, "disagree": 0, "too_close_to_tell": 1}, "mean_difference": -0.26, "mean_absolute_difference_as_percent_of_the_mean_size": 0.1, "mean_absolute_difference_in_changes_between_members_as_percent_of_their_mean_size": null}}}, {"quantity": "shift from free SiMe3Cl's Cl bonded to Si, in eV", "methods_and_checks": ["Plane-wave PAW DFT in VASP 6.6.1, as the difference of total energies with and without a core hole, corrected on a surface for the hole's periodic images. Each functional takes the same structure, which r²SCAN+rVV10 in our DFT code relaxed, mostly from a learned potential's proposal. Each element's binding energies are tied to one measured line, so the functionals' agreement on their size shows little, and it's their changes between members that test them. The runs have a frozen core, and on our test molecules r²SCAN's 2p shifts of Al, Si, P and S were on average 6 to 7% larger than all-electron PySCF's, by up to 0.6 eV, and some metals' were off by as large a share or more. A small shift whose initial- and final-state parts nearly cancel can be off by a larger one. A member with unlike atoms of an element gives the sort that its note names. Unless the quantity names an element, that atom can be of another element from one member to the next, as the one that binds comes first. Outside metals each face has its own zero, its vacuum level, so a change of binding energy between faces includes that of their potentials, and spectra wouldn't show it as it stands. Members can differ in their site and coverage, and their own records have the known errors."], "members": [{"member": "bare TiN(100)", "note": "2p3/2 of Cl in SiMe3Cl, bonded to Si, and to Ti of the surface; counted from free SiMe3Cl's Cl bonded to Si; its own record has a doubt; its sort is unchecked against measurements. With a hole in every cell the work function is under 2 eV, so the species probably draws too many electrons.", "r²SCAN": -1.17, "RPBE": -1.37, "PBEsol": -1.23}, {"member": "bare cubic TaN(100), distorted", "note": "2p3/2 of Cl in SiMe3Cl, bonded to Si, and to Ta of the surface; counted from free SiMe3Cl's Cl bonded to Si; its own record has a doubt; its sort is unchecked against measurements. Here the slab is probably too thin or too distorted, so Ta's lines may be off by 0.8 eV, which can be most of a shift, and others are less sure. With a hole in every cell the work function is under 2 eV, so the species probably draws too many electrons.", "r²SCAN": -0.69, "RPBE": -0.88, "PBEsol": -0.73}], "agreement": {"margin": 0.1, "all methods": {"on_each_member's_sign": {"agree": 2, "disagree": 0}, "on_each_pair's_order": {"agree": 1, "disagree": 0}}, "RPBE against r²SCAN": {"on_each_member's_sign": {"agree": 2, "disagree": 0}, "on_each_pair's_order": {"agree": 1, "disagree": 0}, "mean_difference": -0.195, "mean_absolute_difference_as_percent_of_the_mean_size": 21.0, "mean_absolute_difference_in_changes_between_members_as_percent_of_their_mean_size": 2.1}, "PBEsol against r²SCAN": {"on_each_member's_sign": {"agree": 2, "disagree": 0}, "on_each_pair's_order": {"agree": 1, "disagree": 0}, "mean_difference": -0.05, "mean_absolute_difference_as_percent_of_the_mean_size": 5.4, "mean_absolute_difference_in_changes_between_members_as_percent_of_their_mean_size": 4.2}}}, {"quantity": "C 1s binding energy from the Fermi level, in eV", "methods_and_checks": ["Plane-wave PAW DFT in VASP 6.6.1, as the difference of total energies with and without a core hole, corrected on a surface for the hole's periodic images. Each functional takes the same structure, which r²SCAN+rVV10 in our DFT code relaxed, mostly from a learned potential's proposal. Each element's binding energies are tied to one measured line, so the functionals' agreement on their size shows little, and it's their changes between members that test them. The runs have a frozen core, and on our test molecules r²SCAN's 2p shifts of Al, Si, P and S were on average 6 to 7% larger than all-electron PySCF's, by up to 0.6 eV, and some metals' were off by as large a share or more. A small shift whose initial- and final-state parts nearly cancel can be off by a larger one. A member with unlike atoms of an element gives the sort that its note names. Unless the quantity names an element, that atom can be of another element from one member to the next, as the one that binds comes first. Outside metals each face has its own zero, its vacuum level, so a change of binding energy between faces includes that of their potentials, and spectra wouldn't show it as it stands. Members can differ in their site and coverage, and their own records have the known errors."], "members": [{"member": "bare TiN(100)", "note": "1s of C in SiMe3Cl, bonded to 3 H and Si; its own record has a doubt; its sort is unchecked against measurements. With a hole in every cell the work function is under 2 eV, so the species probably draws too many electrons.", "r²SCAN": 285.86, "RPBE": 285.75, "PBEsol": 285.69}, {"member": "bare cubic TaN(100), distorted", "note": "1s of C in SiMe3Cl, bonded to 3 H and Si; its own record has a doubt; its sort is unchecked against measurements. Here the slab is probably too thin or too distorted, so Ta's lines may be off by 0.8 eV, which can be most of a shift, and others are less sure.", "r²SCAN": 286.31, "RPBE": 286.08, "PBEsol": 286.11}], "agreement": {"margin": 0.1, "all methods": {"on_each_member's_sign": {"agree": 2, "disagree": 0}, "on_each_pair's_order": {"agree": 1, "disagree": 0}}, "RPBE against r²SCAN": {"on_each_member's_sign": {"agree": 2, "disagree": 0}, "on_each_pair's_order": {"agree": 1, "disagree": 0}, "mean_difference": -0.17, "mean_absolute_difference_as_percent_of_the_mean_size": 0.1, "mean_absolute_difference_in_changes_between_members_as_percent_of_their_mean_size": 26.7}, "PBEsol against r²SCAN": {"on_each_member's_sign": {"agree": 2, "disagree": 0}, "on_each_pair's_order": {"agree": 1, "disagree": 0}, "mean_difference": -0.185, "mean_absolute_difference_as_percent_of_the_mean_size": 0.1, "mean_absolute_difference_in_changes_between_members_as_percent_of_their_mean_size": 6.7}}}, {"quantity": "shift from free SiMe3Cl's C bonded to 3 H and Si, in eV", "methods_and_checks": ["Plane-wave PAW DFT in VASP 6.6.1, as the difference of total energies with and without a core hole, corrected on a surface for the hole's periodic images. Each functional takes the same structure, which r²SCAN+rVV10 in our DFT code relaxed, mostly from a learned potential's proposal. Each element's binding energies are tied to one measured line, so the functionals' agreement on their size shows little, and it's their changes between members that test them. The runs have a frozen core, and on our test molecules r²SCAN's 2p shifts of Al, Si, P and S were on average 6 to 7% larger than all-electron PySCF's, by up to 0.6 eV, and some metals' were off by as large a share or more. A small shift whose initial- and final-state parts nearly cancel can be off by a larger one. A member with unlike atoms of an element gives the sort that its note names. Unless the quantity names an element, that atom can be of another element from one member to the next, as the one that binds comes first. Outside metals each face has its own zero, its vacuum level, so a change of binding energy between faces includes that of their potentials, and spectra wouldn't show it as it stands. Members can differ in their site and coverage, and their own records have the known errors."], "members": [{"member": "bare TiN(100)", "note": "1s of C in SiMe3Cl, bonded to 3 H and Si; counted from free SiMe3Cl's C bonded to 3 H and Si; its own record has a doubt; its sort is unchecked against measurements. With a hole in every cell the work function is under 2 eV, so the species probably draws too many electrons.", "r²SCAN": -1.58, "RPBE": -1.74, "PBEsol": -1.6}, {"member": "bare cubic TaN(100), distorted", "note": "1s of C in SiMe3Cl, bonded to 3 H and Si; counted from free SiMe3Cl's C bonded to 3 H and Si; its own record has a doubt; its sort is unchecked against measurements. Here the slab is probably too thin or too distorted, so Ta's lines may be off by 0.8 eV, which can be most of a shift, and others are less sure.", "r²SCAN": -0.56, "RPBE": -0.85, "PBEsol": -0.6}], "agreement": {"margin": 0.1, "all methods": {"on_each_member's_sign": {"agree": 2, "disagree": 0}, "on_each_pair's_order": {"agree": 1, "disagree": 0}}, "RPBE against r²SCAN": {"on_each_member's_sign": {"agree": 2, "disagree": 0}, "on_each_pair's_order": {"agree": 1, "disagree": 0}, "mean_difference": -0.225, "mean_absolute_difference_as_percent_of_the_mean_size": 21.0, "mean_absolute_difference_in_changes_between_members_as_percent_of_their_mean_size": 12.7}, "PBEsol against r²SCAN": {"on_each_member's_sign": {"agree": 2, "disagree": 0}, "on_each_pair's_order": {"agree": 1, "disagree": 0}, "mean_difference": -0.03, "mean_absolute_difference_as_percent_of_the_mean_size": 2.8, "mean_absolute_difference_in_changes_between_members_as_percent_of_their_mean_size": 2.0}}}, {"quantity": "shift from the substrate's own line, of a surface atom that the species has changed, in eV", "methods_and_checks": ["Plane-wave PAW DFT in VASP 6.6.1, as the difference of total energies with and without a core hole, corrected on a surface for the hole's periodic images. Each functional takes the same structure, which r²SCAN+rVV10 in our DFT code relaxed, mostly from a learned potential's proposal. Each element's binding energies are tied to one measured line, so the functionals' agreement on their size shows little, and it's their changes between members that test them. The runs have a frozen core, and on our test molecules r²SCAN's 2p shifts of Al, Si, P and S were on average 6 to 7% larger than all-electron PySCF's, by up to 0.6 eV, and some metals' were off by as large a share or more. A small shift whose initial- and final-state parts nearly cancel can be off by a larger one. A member with unlike atoms of an element gives the sort that its note names. Unless the quantity names an element, that atom can be of another element from one member to the next, as the one that binds comes first. Outside metals each face has its own zero, its vacuum level, so a change of binding energy between faces includes that of their potentials, and spectra wouldn't show it as it stands. Members can differ in their site and coverage, and their own records have the known errors."], "members": [{"member": "bare TiN(100)", "note": "2p3/2 of surface Ti bonded to 5 N, and to Cl of the species; its sort is unchecked against measurements", "r²SCAN": 0.09, "RPBE": 0.07, "PBEsol": 0.07}, {"member": "bare cubic TaN(100), distorted", "note": "4f7/2 of surface Ta bonded to 5 N, and to Cl of the species; its own record has a doubt; its sort is unchecked against measurements. Here the slab is probably too thin or too distorted, so Ta's lines may be off by 0.8 eV, which can be most of a shift, and others are less sure.", "r²SCAN": -0.04, "RPBE": -0.08, "PBEsol": -0.07}], "agreement": {"margin": 0.1, "all methods": {"on_each_member's_sign": {"agree": 0, "disagree": 0, "too_close_to_tell": 2}, "on_each_pair's_order": {"agree": 1, "disagree": 0}}, "RPBE against r²SCAN": {"on_each_member's_sign": {"agree": 0, "disagree": 0, "too_close_to_tell": 2}, "on_each_pair's_order": {"agree": 1, "disagree": 0}, "mean_difference": -0.03, "mean_absolute_difference_as_percent_of_the_mean_size": null, "mean_absolute_difference_in_changes_between_members_as_percent_of_their_mean_size": 15.4}, "PBEsol against r²SCAN": {"on_each_member's_sign": {"agree": 0, "disagree": 0, "too_close_to_tell": 2}, "on_each_pair's_order": {"agree": 1, "disagree": 0}, "mean_difference": -0.025, "mean_absolute_difference_as_percent_of_the_mean_size": null, "mean_absolute_difference_in_changes_between_members_as_percent_of_their_mean_size": 7.7}}}]}